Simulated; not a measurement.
{"formula": "CaCu3Mn4O12", "space_group": "Im-3", "property": "magnetic ordering temperature, exchange couplings and magnons", "method": {"name": "r²SCAN linear response, with a classical Monte Carlo", "program": "The DFT code and UppASD 6.0.2"}, "notes": ["The spins are turned slightly, with all the electrons free to relax, and the energy is mapped on E = −Σ J e·e over pairs of unit vectors, so a positive J favours parallel spins.", "In a ferrimagnet the Curie–Weiss temperature describes only the susceptibility far above the transition, and says little about the transition itself.", "The magnons are from linear spin-wave theory without anisotropy.", "The response leaves out the U with which the crystal was relaxed.", "The Curie–Weiss temperature is much rougher than an ordering temperature, and can have the wrong sign where couplings compete.", "A coupling's neighbours are the number of such pairs that an atom of its first site has, on average.", "The remaining notes are on the crystal's structure and ground state.", "r²SCAN binds monovalent Cu in oxides too weakly against divalent Cu and the metal, by about 0.1 eV for each Cu atom in our test against measurement. So it makes Cu₂O unstable against CuO and Cu, though the real one is stable.", "r²SCAN+U can choose the wrong magnetic order, or give one to a crystal that really has none."], "caution": "Some of these results are doubtful; see the notes after them.", "values": {"curie_temperature_K": 188, "mean_field_temperature_K": 275, "curie_weiss_temperature_K": -277, "model_keeps_the_order": true, "magnon_bandwidth_meV": 250, "spin_wave_stiffness_meV_Å2": 152, "exchange_stiffness_pJ_per_m": 2.9, "mean_spins_with_what_they_induce_μB": {"Cu": 0.82, "Mn": 2.87}, "chief_couplings": [{"pair": "Cu–Mn", "distance_Å": 3.12, "neighbours": 8, "spins": "opposed", "J_meV": -12.3}, {"pair": "Cu–Mn", "distance_Å": 5.97, "neighbours": 8, "spins": "opposed", "J_meV": -0.33}, {"pair": "Cu–Mn", "distance_Å": 5.97, "neighbours": 8, "spins": "opposed", "J_meV": 0.24}, {"pair": "Cu–Mn", "distance_Å": 5.97, "neighbours": 8, "spins": "opposed", "J_meV": -0.11}, {"pair": "Cu–Cu", "distance_Å": 3.6, "neighbours": 4, "spins": "parallel", "J_meV": 0.11}, {"pair": "Cu–Cu", "distance_Å": 7.2, "neighbours": 2, "spins": "parallel", "J_meV": 1.4}, {"pair": "Cu–Cu", "distance_Å": 7.2, "neighbours": 4, "spins": "parallel", "J_meV": -0.1}, {"pair": "Mn–Mn", "distance_Å": 3.6, "neighbours": 6, "spins": "parallel", "J_meV": -4.9}, {"pair": "Mn–Mn", "distance_Å": 5.09, "neighbours": 6, "spins": "parallel", "J_meV": -0.8}, {"pair": "Mn–Mn", "distance_Å": 5.09, "neighbours": 6, "spins": "parallel", "J_meV": -0.4}]}, "measured": ["The measured magnetic order is ferrimagnetic, from the total magnetisation, on a nearly stoichiometric sample (quoted by Weht and Pickett, arXiv:cond-mat/0011316, 2000).", "The measured Curie temperature is 355 K, by magnetisation, on a polycrystal (quoted by Weht and Pickett, arXiv:cond-mat/0011316, 2000).", "A real order can be non-collinear, or repeat over a longer distance than any of the few arrangements that are calculated.", "Measured: Curie temperature 355 K (A-site-ordered perovskite)."], "structure": {"cell": {"a": 7.2}, "sites": [["Ca", "2a", 0, 0, 0], ["Cu", "6b", 0, 0.5, 0.5], ["Mn", "8c", 0.25, 0.25, 0.25], ["O", "24g", 0, 0.1813, 0.302]], "relaxed_in": "r²SCAN+U (U = 1.7 eV on Mn)", "starting_structure": "a measured one from the Crystallography Open Database"}, "ground_state": {"method": "r²SCAN+U", "program": "dft", "energy_above_hull_meV_per_atom": 1, "magnetic_order": "ferrimagnetic"}, "notes_on_the_results": {"notes": ["In this calculation it is an insulator, with a gap of 0.36 eV. That is judged on a k-mesh, between whose points so narrow a gap may close.", "All of one atom's couplings add up to: Cu +99.8, Mn +41.1 meV. In such a sum each counts as positive where it favours this order. The model fades them out between 7 and 14 Å, and each sum is of the faded ones, though the chief couplings are given whole. In the model, parallel spins lie 85 meV per spin above this order, with the structure held.", "In the model this order is stable against every small turn, so no spiral, canting or other order lies lower.", "The response is on a k-mesh of 216 points, with a smearing of 0.05 eV.", "With the same couplings, quantum spins that all had one S would have mean-field and Curie–Weiss temperatures (S + 1)/S times as large as these classical ones. But the model's moments differ in size, and if the real spins do too, no such factor holds.", "For Cr, Mn, Fe and Ni, r²SCAN's couplings are usually too strong (judging by Alaei et al., arXiv:2504.15764). Classical spins order too low, which partly hides that in the temperature.", "On Cu, r²SCAN's magnons are probably too high, as Sr₂CuO₂Cl₂'s are by nearly half.", "The remaining notes are on the crystal's structure and ground state.", "The crystal has moments on Cu, which has no U, and in our tests on such compounds so narrow a gap in r²SCAN+U was typically a seventh of HSE06's."]}, "run_times": {"this_property": ["r²SCAN single point (20 atoms, 5×5×5 k-mesh, spin-polarised, light settings): 21 s on 4 vCPUs (AMD EPYC).", "r²SCAN single point with exchange couplings (20 atoms, 6×6×6 k-mesh, spin-polarised): 2.6 min on 16 vCPUs (Intel Xeon).", "UppASD, classical Heisenberg Monte Carlo temperature scan with the model's ground state and spin waves (7 spins and 1,619 couplings per cell, supercells of some thousands of spins): 4.3 min on 2 vCPUs (AMD EPYC).", "Together these used 52 vCPU-minutes."]}}